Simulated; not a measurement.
{"material": "amorphous SiO₂/largely crystalline HfO₂ with an oxide layer of B, at 3.6×10¹⁴ cations/cm²", "family": "thinner and thicker dipole layers between amorphous silica and largely crystalline hafnia", "design": {"dopant": "B", "codopant": null, "share": 50, "cations": 4}, "added_cations_1e14_per_cm2": {"B": 3.63}, "method": "Learned potentials made this structure. NEP89 quenched the two films, and PET-MAD relaxed them, and then, with every mass set to 25 u, melted the middle of the stack at 5000 K, held it at 3200 K for 4.5 ps, cooled it to 1400 K in 9 ps and then to 100 K, and relaxed it. r²SCAN at 500 eV (PAW, Γ point, dipole correction) then relaxed it for up to 12 steps, towards 0.12 eV/Å. Atoms tagged 0 stayed where the potentials put them, and those tagged 2 moved as one body. The undoped stacks' and crystalline oxides' values were calculated beforehand in the DFT code, with the same PAW files. A threshold shift is the vacuum step of a blank, which is the same stack with a layer of HfO₂, less this stack's. The blank's layer has as many cations as this one. What HSE06 adds to the blank is taken from a blank with eight. No cell was tested for whether bonds still join the silica to the hafnia.", "check_against_measurements": "At this dose the method failed its check. With La, Al and Y, mean shifts from the blank were 0.165 V off, where predicting no shift gives 0.166, though the three came out in the measured order. From the stack with no layer, which wasn't the check's zero, they were 0.05 V off. The measured values were interpolated or scaled from other doses, and the other elements and quantities are unchecked at this one. No measured shift was compared for B.", "limits": "There is no silicon channel, gate metal or fixed charge, and the layer was put at the interface by hand. The potentials have no explicit long-range electrostatics. PET-MAD's energies favour large dipoles more than r²SCAN's do, so it probably exaggerates differences between layers. The slab's free faces can set its gap. The melt's height is fixed by an assumed volume for each oxide, which the added thickness mostly repeats.", "note": "This is one small glass. Its step scatters from glass to glass by 0.6 to 1.2 V, depending on the layer, so only the mean of many is a prediction. A state's shares are as the DFT code divides it among the atoms, and another division would give other shares.", "zero_of_the_shifts": "The blank only adds HfO₂ to HfO₂, which should shift nothing, yet its vacuum step lies 0.21 ± 0.05 V from that of the stack with no layer, for an unknown cause. So the zero of these shifts is unsure by about that much, and those from the blank were mostly more negative than the measured ones. This layer's mean shift is negative from the blank and positive from the stack with no layer, so the calculation doesn't show which way it moves a threshold.", "threshold_shift_of_all_cells_V": {"mean": -0.098, "standard_error": 0.08, "cells": 127, "mean_from_the_stack_with_no_layer": 0.111}, "r2SCAN": {"vacuum_step_hafnia_less_silica_eV": -0.912, "slab_gap_eV": 4.155, "highest_filled_state_shares": {"Si": 0.0, "O": 0.95, "Hf": 0.03, "B": 0.02}, "lowest_empty_state_shares": {"Si": 0.0, "O": 0.4, "Hf": 0.6, "B": 0.0}, "threshold_shift_V": -1.023, "largest_force_left_eV_per_angstrom": 0.056, "dopants": {"B": {"effective_coordination_number": 2.73, "oxygen_bond_angstrom": 1.341, "share_of_its_oxygens_on_Si": 0.6, "share_of_its_oxygens_on_Hf": 0.4}}, "Si_O_Si_bridges": 43, "oxygens_on_one_Si": 11, "O_O_bonds": 0}, "structure_from_the_learned_potentials": {"cell_angstrom": [10.5, 10.5, 28.0], "elements": "Si O O O O Si Si O O O Si O Si O O Si Si O Si Si O O O O O O O Si O O Si O O O O O O O Si O Si Si O O Si O Si O O O O Si O O O O Si O O O Si O O Si O O Si O O Si Si Si O Hf Hf O O O O O O O O Hf O Hf O O O O O Hf O Hf O Hf O O O O O Hf Hf O O Hf Hf O O O O O Hf Hf O O O O Hf Hf O O O O Hf Hf O O O O Hf Hf O O Hf Hf O Hf Hf O O O Hf O O O B O B O B O O B", "tags": "0000010110110111001010101011001011000011011001010110110111100001101001002212221211111122212121211221211122121112221111221221121112222221122122111111111111", "positions_angstrom": [[2.89, 8.423, 6.055], [7.888, 6.806, 6.403], [8.286, 2.009, 7.381], [9.665, 8.575, 5.907], [4.387, 8.602, 5.479], [9.352, 0.199, 12.582], [6.776, 9.222, 8.936], [4.162, 3.485, 10.089], [7.535, 5.953, 16.291], [8.072, 8.752, 8.072], [10.361, 9.954, 15.328], [10.237, 6.241, 11.079], [1.938, 3.24, 7.122], [7.267, 0.032, 9.76], [6.851, 5.056, 13.803], [9.024, 5.43, 10.233], [1.843, 8.073, 8.596], [3.144, 2.26, 6.642], [7.226, 6.205, 12.687], [1.388, 6.0, 6.597], [6.025, 1.968, 10.845], [4.971, 0.527, 5.89], [1.752, 9.25, 12.565], [1.742, 9.541, 5.698], [9.812, 3.987, 10.594], [8.966, 5.626, 8.591], [7.708, 5.63, 11.203], [7.279, 4.616, 15.339], [0.643, 9.047, 8.055], [0.4, 2.81, 6.818], [0.812, 1.009, 10.206], [2.182, 4.626, 6.359], [3.997, 8.755, 11.303], [8.445, 3.51, 15.394], [7.006, 9.18, 5.644], [5.868, 2.868, 6.334], [1.496, 6.551, 8.128], [10.315, 5.756, 6.299], [2.45, 9.142, 11.109], [6.238, 8.161, 10.027], [8.16, 8.385, 6.478], [6.856, 0.632, 11.222], [8.05, 1.085, 12.202], [10.125, 0.452, 6.427], [8.85, 5.644, 6.968], [1.69, 2.257, 10.816], [0.329, 9.528, 6.517], [2.041, 10.407, 10.135], [4.987, 1.571, 8.393], [1.386, 9.51, 14.885], [1.917, 7.929, 10.183], [9.874, 1.693, 7.399], [10.365, 0.508, 11.384], [6.104, 9.926, 12.01], [2.157, 7.042, 5.619], [5.967, 7.214, 12.414], [5.567, 8.485, 11.481], [2.017, 4.746, 11.05], [8.4, 7.018, 13.469], [5.635, 9.435, 7.809], [4.702, 1.822, 6.801], [6.578, 3.609, 8.695], [3.113, 8.473, 7.672], [0.456, 4.818, 11.458], [8.934, 9.115, 12.55], [1.97, 3.516, 8.707], [2.551, 3.479, 10.18], [10.328, 1.296, 8.884], [8.047, 4.34, 6.504], [5.462, 2.677, 9.511], [7.188, 3.207, 7.226], [5.518, 9.542, 6.196], [3.453, 2.182, 20.693], [10.452, 0.711, 22.086], [1.715, 7.511, 17.306], [6.948, 2.181, 20.697], [5.197, 4.669, 22.463], [5.203, 7.11, 22.514], [5.121, 8.89, 18.794], [5.204, 9.918, 22.459], [1.606, 8.811, 18.9], [6.16, 3.924, 16.368], [8.826, 8.756, 18.838], [3.365, 10.322, 18.417], [1.552, 0.926, 18.568], [10.458, 4.976, 18.392], [10.449, 4.709, 20.506], [10.447, 7.433, 20.7], [10.458, 9.96, 20.502], [7.064, 1.28, 16.867], [1.705, 9.916, 22.457], [4.99, 7.88, 16.981], [3.45, 4.71, 20.507], [3.577, 4.964, 18.323], [10.45, 2.184, 20.7], [6.868, 4.879, 18.316], [10.491, 8.922, 16.832], [3.45, 7.43, 20.703], [8.698, 4.669, 22.461], [8.646, 6.078, 18.586], [6.955, 7.429, 20.694], [1.806, 2.445, 17.113], [8.76, 7.514, 17.136], [1.742, 6.07, 18.695], [1.704, 1.857, 22.509], [3.453, 0.711, 22.084], [5.097, 2.032, 16.677], [8.696, 7.113, 22.521], [7.024, 8.648, 17.072], [3.39, 6.448, 16.779], [8.517, 3.512, 18.635], [3.456, 9.955, 20.502], [6.951, 5.963, 22.09], [8.699, 3.299, 20.988], [5.249, 3.652, 18.855], [3.249, 1.074, 16.786], [3.476, 3.572, 16.863], [0.03, 3.469, 17.073], [6.949, 0.713, 22.088], [8.7, 8.549, 20.985], [8.765, 0.816, 18.603], [1.698, 4.665, 22.462], [8.704, 9.922, 22.454], [5.371, 6.196, 18.272], [8.826, 2.261, 16.983], [1.7, 8.546, 20.985], [10.296, 0.781, 16.452], [5.12, 0.848, 15.082], [5.17, 0.853, 18.39], [5.198, 1.862, 22.516], [5.2, 3.301, 20.988], [5.203, 8.547, 20.987], [1.694, 7.108, 22.515], [6.951, 9.959, 20.505], [10.446, 5.961, 22.091], [6.96, 10.252, 18.351], [1.815, 3.59, 18.84], [1.701, 3.299, 20.986], [3.448, 5.961, 22.093], [1.454, 2.938, 14.897], [8.698, 1.862, 22.515], [6.952, 4.707, 20.506], [10.426, 10.207, 18.453], [0.026, 6.381, 16.845], [3.237, 8.918, 17.027], [9.205, 8.694, 14.912], [8.839, 8.294, 13.631], [9.934, 0.485, 14.048], [4.601, 10.111, 14.799], [0.418, 4.329, 13.06], [2.244, 9.62, 13.812], [5.107, 8.931, 15.256], [3.502, 10.062, 13.926], [0.931, 3.61, 14.002]]}, "structure_after_r2SCAN": {"cell_angstrom": [10.5, 10.5, 28.0], "elements": "Si O O O O Si Si O O O Si O Si O O Si Si O Si Si O O O O O O O Si O O Si O O O O O O O Si O Si Si O O Si O Si O O O O Si O O O O Si O O O Si O O Si O O Si O O Si Si Si O Hf Hf O O O O O O O O Hf O Hf O O O O O Hf O Hf O Hf O O O O O Hf Hf O O Hf Hf O O O O O Hf Hf O O O O Hf Hf O O O O Hf Hf O O O O Hf Hf O O Hf Hf O Hf Hf O O O Hf O O O B O B O B O O B", "tags": "0000010110110111001010101011001011000011011001010110110111100001101001002212221211111122212121211221211122121112221111221221121112222221122122111111111111", "positions_angstrom": [[2.89, 8.423, 6.055], [7.888, 6.806, 6.403], [8.286, 2.009, 7.381], [9.665, 8.575, 5.907], [4.387, 8.602, 5.479], [9.352, 0.279, 12.422], [6.776, 9.222, 8.936], [4.161, 3.55, 10.049], [7.635, 6.172, 16.012], [8.072, 8.752, 8.072], [10.404, 10.142, 15.136], [10.251, 6.384, 10.968], [1.938, 3.24, 7.122], [7.227, 0.073, 9.71], [6.833, 5.146, 13.608], [9.032, 5.513, 10.208], [1.843, 8.073, 8.596], [3.144, 2.26, 6.642], [7.211, 6.324, 12.562], [1.388, 6.0, 6.597], [5.965, 2.006, 10.837], [4.971, 0.527, 5.89], [1.788, 9.351, 12.462], [1.742, 9.541, 5.698], [9.828, 4.098, 10.63], [8.966, 5.626, 8.591], [7.687, 5.76, 11.086], [7.372, 4.809, 15.118], [0.643, 9.047, 8.055], [0.4, 2.81, 6.818], [0.868, 1.061, 10.152], [2.182, 4.626, 6.359], [4.029, 8.871, 11.201], [8.551, 3.727, 15.107], [7.006, 9.18, 5.644], [5.868, 2.868, 6.334], [1.496, 6.551, 8.128], [10.315, 5.756, 6.299], [2.489, 9.243, 11.018], [6.268, 8.18, 10.038], [8.16, 8.385, 6.478], [6.842, 0.699, 11.164], [8.086, 1.199, 12.039], [10.125, 0.452, 6.427], [8.85, 5.644, 6.968], [1.704, 2.308, 10.827], [0.329, 9.528, 6.517], [2.116, 10.492, 10.015], [4.987, 1.571, 8.393], [1.452, 9.739, 14.737], [1.928, 7.984, 10.178], [9.874, 1.693, 7.399], [10.428, 0.492, 11.283], [6.128, 10.004, 11.993], [2.157, 7.042, 5.619], [5.926, 7.311, 12.398], [5.573, 8.577, 11.46], [2.031, 4.831, 10.996], [8.406, 7.122, 13.32], [5.635, 9.435, 7.809], [4.702, 1.822, 6.801], [6.578, 3.609, 8.695], [3.113, 8.473, 7.672], [0.482, 4.991, 11.409], [8.905, 9.208, 12.377], [1.97, 3.516, 8.707], [2.556, 3.529, 10.176], [10.328, 1.296, 8.884], [8.047, 4.34, 6.504], [5.44, 2.705, 9.493], [7.188, 3.207, 7.226], [5.518, 9.542, 6.196], [3.509, 2.516, 20.395], [10.508, 1.046, 21.788], [1.778, 7.795, 17.016], [7.005, 2.516, 20.4], [5.254, 5.003, 22.165], [5.26, 7.444, 22.216], [5.195, 9.189, 18.488], [5.261, 10.253, 22.161], [1.666, 9.124, 18.602], [6.277, 4.14, 16.158], [8.847, 9.086, 18.542], [3.433, 10.614, 18.127], [1.618, 1.232, 18.281], [10.523, 5.259, 18.087], [10.506, 5.044, 20.208], [10.503, 7.767, 20.403], [10.514, 10.295, 20.204], [7.147, 1.502, 16.559], [1.761, 10.25, 22.159], [5.049, 8.18, 16.667], [3.506, 5.044, 20.209], [3.647, 5.269, 18.016], [10.507, 2.518, 20.402], [6.934, 5.176, 18.052], [10.522, 9.172, 16.606], [3.507, 7.765, 20.405], [8.755, 5.003, 22.164], [8.715, 6.384, 18.323], [7.011, 7.763, 20.397], [1.903, 2.731, 16.851], [8.806, 7.778, 16.864], [1.809, 6.38, 18.403], [1.761, 2.192, 22.211], [3.51, 1.046, 21.786], [5.183, 2.291, 16.382], [8.753, 7.448, 22.223], [7.078, 8.908, 16.756], [3.442, 6.736, 16.464], [8.593, 3.826, 18.339], [3.513, 10.29, 20.204], [7.007, 6.297, 21.792], [8.755, 3.633, 20.69], [5.299, 3.98, 18.582], [3.333, 1.353, 16.497], [3.565, 3.862, 16.568], [0.108, 3.721, 16.789], [7.006, 1.048, 21.791], [8.756, 8.883, 20.688], [8.828, 1.138, 18.359], [1.754, 5.0, 22.164], [8.761, 10.256, 22.156], [5.445, 6.495, 17.924], [8.894, 2.517, 16.73], [1.756, 8.881, 20.688], [10.322, 1.01, 16.203], [5.196, 1.179, 14.742], [5.248, 1.141, 18.094], [5.255, 2.196, 22.218], [5.256, 3.635, 20.69], [5.26, 8.881, 20.689], [1.751, 7.442, 22.217], [7.008, 10.293, 20.207], [10.502, 6.296, 21.793], [7.04, 10.521, 18.057], [1.886, 3.915, 18.54], [1.758, 3.634, 20.688], [3.504, 6.295, 21.795], [1.551, 3.066, 14.644], [8.755, 2.196, 22.217], [7.008, 5.041, 20.209], [10.487, 10.514, 18.185], [0.089, 6.646, 16.554], [3.307, 9.201, 16.75], [9.28, 8.814, 14.711], [8.858, 8.396, 13.463], [9.932, 0.614, 13.865], [4.648, 10.446, 14.499], [0.441, 4.66, 13.039], [2.284, 9.856, 13.65], [5.144, 9.255, 14.944], [3.5, 10.41, 13.69], [0.964, 3.833, 13.878]]}, "run_times": ["melt and quench of 2 cells with the learned potential PET-MAD, 64 runs (154 atoms): 2,157 to 5,452 s each on 4 vCPUs (AMD EPYC, Intel Xeon).", "r²SCAN relaxation, 128 runs (154 atoms): 102 to 802 s each on 16 vCPUs (AMD EPYC, Intel Xeon).", "HSE06 single point, 4 runs (154 atoms): 323 to 417 s each on 16 vCPUs (AMD EPYC)."]}